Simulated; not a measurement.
{"formula": "SrAuGa6", "space_group": "P4/mmm", "property": "Bader charges", "method": {"name": "r²SCAN, with Bader's analysis of the density", "program": "our DFT code", "known_error": "In our tests on over 100 crystals, our DFT code's and VASP's mean charges of an element differed by 0.01 e in the median, and by about 0.3 e at most, in perchlorates, where our DFT code's match a calculation with all the electrons."}, "notes": ["Sites are numbered by element in the order of the structure's list, and are given only where an element's atoms differ by 0.05 e or more.", "A Bader charge is not an oxidation state: in a salt it's usually smaller, and in an alloy it also counts how the atoms share the space.", "Our own script averages the atoms' charges, and gives any maximum of the density on a bond between two like atoms of a non-metal or metalloid to those atoms.", "Electrons between the atoms, as in an electride, count as an atom's unless the density has a maximum there.", "The values leave out spin–orbit coupling."], "values": {"mean_charges_e": {"Sr": 1.38, "Au": -1.12, "Ga": -0.04}, "charges_of_unlike_sites_e": {"Ga1": -0.43, "Ga2": 0.15}, "mean_basin_volumes_Å3": {"Sr": 19.4, "Au": 23.9, "Ga": 19.6}}, "structure": {"cell": {"a": 4.511, "c": 7.918}, "sites": [["Sr", "1a", 0, 0, 0], ["Au", "1b", 0, 0, 0.5], ["Ga", "2h", 0.5, 0.5, 0.157], ["Ga", "4i", 0, 0.5, 0.3252]], "relaxed_in": "r²SCAN", "starting_structure": "a calculated one from the Open Quantum Materials Database"}, "ground_state": {"method": "r²SCAN", "program": "our DFT code", "energy_above_hull_meV_per_atom": 0, "magnetic_order": "none"}, "run_times": {"this_property": ["Our DFT code, r²SCAN single point with Bader charges (8 atoms, 512 k-points): 18 s on 4 vCPUs (AMD EPYC)."]}}